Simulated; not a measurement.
{"formula": "C14H22Cl4N4", "space_group": "P-1", "property": "band gap", "method": {"name": "HSE06, without phonons or spin–orbit coupling, but for the values that name the coupling", "program": "dft", "known_error": "In our tests on crystals of molecules or rare-gas atoms, HSE06's gap was 2 to 4.6 eV narrower than our G₀W₀'s and 3.8 narrower than one measured band gap, though 0.3 above one edge of absorption."}, "notes": ["HSE06's band edges were sought on its k-mesh, at points where the ground state's bands lie at or near their edges, and where its own levels pointed to a narrower gap. So a place that symmetry doesn't fix is usually taken from those bands, and is only rough.", "Coordinates of k are in the reciprocal axes of the conventional cell."], "values": {"band_gap_eV": 4.02, "gap_type": "indirect", "valence_top_at": "near k = (0.25, 0, 0)", "conduction_bottom_at": "zone-boundary point k = (0.5, 0, 0)", "least_direct_gap_eV": 4.06, "least_direct_gap_at": "zone-boundary point k = (0.5, 0, 0)", "band_gap_with_spin_orbit_eV": 4.02}, "structure": {"cell": {"a": 5.211, "b": 8.979, "c": 10.587, "alpha": 64.58, "beta": 79.96, "gamma": 85.9}, "sites": [["C", "2i", 0.015, 0.2693, 0.2165], ["C", "2i", 0.0251, 0.5259, 0.4205], ["C", "2i", 0.0715, 0.4151, 0.2409], ["C", "2i", 0.0911, 0.991, 0.2409], ["C", "2i", 0.0991, 0.9889, 0.8412], ["C", "2i", 0.1472, 0.1197, 0.2712], ["C", "2i", 0.1704, 0.7167, 0.8665], ["H", "2i", 0.0503, 0.4805, 0.8136], ["H", "2i", 0.1245, 0.3886, 0.6307], ["H", "2i", 0.1695, 0.6794, 0.5622], ["H", "2i", 0.1594, 0.2963, 0.4451], ["H", "2i", 0.1618, 0.0845, 0.8663], ["H", "2i", 0.1983, 0.8766, 0.2795], ["H", "2i", 0.2184, 0.5814, 0.3728], ["H", "2i", 0.2811, 0.6049, 0.9138], ["H", "2i", 0.2759, 0.4531, 0.2046], ["H", "2i", 0.2945, 0.1027, 0.3375], ["H", "2i", 0.3588, 0.822, 0.961], ["N", "2i", 0.0152, 0.3773, 0.3944], ["N", "2i", 0.2218, 0.8441, 0.8923], ["Cl", "2i", 0.4201, 0.2903, 0.8903], ["Cl", "2i", 0.4887, 0.2063, 0.5188]], "relaxed_in": "r²SCAN+rVV10", "starting_structure": "a measured one from the Crystallography Open Database"}, "ground_state": {"method": "r²SCAN+rVV10", "program": "dft", "energy_above_hull_meV_per_atom": 185, "band_gap_eV": 3.08, "magnetic_order": "none"}, "notes_on_the_results": {"notes": ["Spin–orbit coupling doesn't change the gap in r²SCAN on this structure, and so is taken not to change HSE06's.", "The remaining notes are on the crystal's structure and ground state.", "Its volume ends 5% smaller than in the measured structure from which it began. The calculation leaves out thermal and zero-point expansion."]}, "run_times": {"this_property": ["HSE06 single point with band energies (44 atoms, 16 k-points, bands at 6 k-points): 21 s on 16 vCPUs (AMD EPYC).", "r²SCAN single point, 2 runs (44 atoms): 7 s (24 k-points) and 15 s (96 k-points) on 16 vCPUs (AMD EPYC).", "r²SCAN single point with band energies, 2 runs (44 atoms, 24 k-points): 12 s (bands at 45 k-points) and 13 s (bands at 70 k-points) on 16 vCPUs (AMD EPYC).", "r²SCAN+SOC single point with band energies (44 atoms, 24 k-points, with a search for the band edges over many further k-points): 22 s on 16 vCPUs (AMD EPYC).", "Together these used 24 vCPU-minutes.", "Of these, the runs added for a study of the band edges with spin–orbit coupling (methods run: r²SCAN, r²SCAN+SOC) used 18 vCPU-minutes.", "A calculation may also rest on runs that weren't added for it."]}}